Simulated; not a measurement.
{"formula": "Sc(NH3)Cl3", "space_group": "P-1", "property": "spin–orbit splittings at the band edges", "method": {"name": "r²SCAN with spin–orbit coupling", "program": "dft", "known_error": "In our tests on 11 semiconductors with no atom heavier than tellurium, r²SCAN's split-off energies were typically 5% under the measured ones (in Carrier and Wei, arXiv:cond-mat/0403409), while its gaps are usually too narrow, and its spin splittings have had only one test against measurement (Sakano et al., arXiv:1205.3005)."}, "notes": ["The bands, and so the gap, were made self-consistent with spin–orbit coupling, with no atom moved.", "The crystal has an inversion, which with time reversal keeps every level twofold, so no band's spins are split.", "Coordinates of k are in the reciprocal axes of the conventional cell.", "The remaining notes are on the crystal's structure and ground state.", "The gap in r²SCAN+rVV10 is typically 20 to 30% too narrow, by our tests."], "structure": {"cell": {"a": 6.924, "b": 9.06, "c": 9.141, "alpha": 72.44, "beta": 78.03, "gamma": 78.82}, "sites": [["Sc", "2i", 0.0834, 0.1948, 0.4386], ["Sc", "2i", 0.3999, 0.3087, 0.0503], ["N", "2i", 0.2918, 0.2866, 0.5353], ["N", "2i", 0.2982, 0.7983, 0.0425], ["H", "2i", 0.1843, 0.7729, 0.0036], ["H", "2i", 0.2756, 0.4062, 0.4997], ["H", "2i", 0.2674, 0.2569, 0.6541], ["H", "2i", 0.2681, 0.762, 0.1613], ["H", "2i", 0.2842, 0.9177, 0.0134], ["H", "2i", 0.4386, 0.2488, 0.5034], ["Cl", "2i", 0.0889, 0.4212, 0.2019], ["Cl", "2i", 0.1061, 0.955, 0.6633], ["Cl", "2i", 0.2087, 0.6786, 0.434], ["Cl", "2i", 0.2272, 0.1912, 0.9241], ["Cl", "2i", 0.4, 0.08, 0.2863], ["Cl", "2i", 0.4137, 0.5503, 0.8299]], "relaxed_in": "r²SCAN+rVV10", "starting_structure": "a measured one from the Crystallography Open Database"}, "values": {"r²SCAN_gap_without_the_coupling_eV": 4.17, "r²SCAN_gap_with_the_coupling_eV": 4.16, "valence_top_at": "Γ", "conduction_bottom_at": "near k = (−0.13, 0.15, 0.15)", "valence_spin_splitting_meV": 0, "valence_spin_splitting_coefficient_α_eV_Å": 0, "conduction_spin_splitting_meV": 0, "conduction_spin_splitting_coefficient_α_eV_Å": 0}, "ground_state": {"method": "r²SCAN+rVV10", "program": "dft", "energy_above_hull_meV_per_atom": 0, "magnetic_order": "none"}, "notes_on_the_results": {"notes": ["Without the coupling, neither edge is a threefold level that lies clear of the other bands, so no split-off energy is given."]}, "run_times": {"this_property": ["r²SCAN single point, 2 runs (32 atoms): 10 s (24 k-points) and 17 s (80 k-points) on 16 vCPUs (AMD EPYC).", "r²SCAN single point with band energies, 3 runs (32 atoms, 24 k-points): from 11 s (bands at 30 k-points) to 26 s (bands at 94 k-points) on 16 vCPUs (AMD EPYC), summing to 50 s.", "r²SCAN+SOC single point with band energies (32 atoms, 24 k-points, with a search for the band edges over many further k-points): 24 s on 16 vCPUs (AMD EPYC).", "Together these used 27 vCPU-minutes."]}}